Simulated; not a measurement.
{"material": "amorphous Sc₀.₈Si₀.₂O₁.₆ on GaN", "family": "amorphous insulators on GaN and silicon carbide", "design": {"channel": "GaN", "host": "Sc", "guest": "Si", "share": 0.2, "nitrogen": 0}, "what": "one cell of amorphous Sc₀.₈Si₀.₂O₁.₆", "formula": "Sc32O64Si8", "method": "Quenched from the melt with the learned potential PET-MAD, which also gave the vibrations, and relaxed with its cell in r²SCAN (our DFT code). The gap with vibrations is from one snapshot, so its difference from the gap at rest is noisy. A gap is at Γ. It passes over one filled level for every 20 anions, and up to as many empty ones that are spread over fewer than ten atoms. Our DFT code is version 0.2.0, and VASP is version 6.6.1, in our patched build r10. PET-MAD gives forces in two ways, as the gradient of its energy and by a quicker direct prediction, which needn't agree with it. This cell was quenched with the gradient, and the glasses in the method's own check against measurements with the direct forces. The optical permittivity is from r²SCAN in VASP.", "check_against_measurements": {"summary": "Barriers for holes were compared with 18 photoemission values from three groups, mostly of simple oxides on GaN. A change of insulator within one group's values was 0.63 eV off, against 1.03 eV for predicting no change, but among the metal oxides alone it was hardly better than predicting no change. Barriers for electrons failed the same check (1.6 eV off, no better than no change), and oxynitrides, the interface's own dipole and the other properties are unchecked.", "properties": {"barrier for holes": {"bar": "missed, with an error in a change of 0.63 eV, where 0.5 was allowed and predicting no change gives 1.03", "least_change_taken_as_resolved": "0.65 eV"}}, "failed": {"barrier for electrons": "an error in a change of 1.63 eV, against a bar of 0.50 and 1.60 for predicting no change"}}, "known_limit": "Against 12 measured cases on GaN and SiC, ten of this method's conduction edges were within about 0.8 eV, as often high as low. MgO's was about 3 eV too low, and that of an oxide of Al and Ti 1.5 eV too high. So a change in the barrier for electrons between insulators was no better than predicting none.", "caveats": ["By our own rule, a cell is partly crystallised if its cations' strongest Bragg peak is over half a perfect crystal's. Glassy ones have 0.15 to 0.4 of it, and some lie between.", "The hybrid's gaps of these glasses can miss those of real films by about 2 eV either way. Silica's is 9.9 eV against a measured 8.9 (Afanas'ev and Stesmans, 2000), and MgO's barriers on GaN are 2.3 eV for holes and 0.1 for electrons, against a measured 1.2 and 2.8 (Supardan and colleagues, 2019)."], "quench_ps": 13.8, "partly_crystallised": false, "density_g_cm3": 3.521, "optical_permittivity_zz": 3.831, "gap_ev": {"r2scan": 4.475, "hse06": 5.718, "dielectric_dependent_pbe0": 6.6, "dielectric_dependent_pbe0_with_vibrations": 6.291}, "cations": {"Sc": {"anions_around": 6.0, "median_bond_angstrom": 2.121}, "Si": {"anions_around": 4.125, "median_bond_angstrom": 1.634}}, "largest_force_left_ev_angstrom": 0.025, "structure_from_learned_potential": {"lattice_angstrom": [[10.824, 0.0, 0.0], [0.0, 10.824, 0.0], [0.0, 0.0, 10.824]], "sites_fractional": [["O", 0.7463, 0.0794, 0.6235], ["Sc", 0.8735, 0.3632, 0.072], ["Sc", 0.0178, 0.3195, 0.7675], ["Sc", 0.7035, 0.096, 0.8081], ["O", 0.4916, 0.1264, 0.1258], ["O", 0.5621, 0.209, 0.8654], ["O", 0.7605, 0.1262, 0.9873], ["Sc", 0.5593, 0.5165, 0.9195], ["Sc", 0.9883, 0.6092, 0.7537], ["Si", 0.4516, 0.7063, 0.4209], ["O", 0.7404, 0.7344, 0.2379], ["O", 0.7836, 0.3966, 0.4914], ["Sc", 0.6395, 0.8001, 0.9507], ["Sc", 0.3939, 0.2683, 0.8556], ["O", 0.2523, 0.1627, 0.4131], ["O", 0.5563, 0.6426, 0.5122], ["O", 0.0192, 0.1965, 0.6343], ["O", 0.4848, 0.3922, 0.0461], ["Sc", 0.28, 0.556, 0.7669], ["O", 0.9802, 0.4471, 0.3667], ["Sc", 0.3239, 0.9642, 0.418], ["Sc", 0.4311, 0.4637, 0.2128], ["O", 0.2068, 0.4026, 0.4378], ["O", 0.6176, 0.927, 0.8184], ["O", 0.864, 0.6333, 0.4564], ["Si", 0.7769, 0.4038, 0.8225], ["O", 0.6233, 0.513, 0.2701], ["Si", 0.8321, 0.8655, 0.1817], ["O", 0.5434, 0.35, 0.5344], ["Sc", 0.8428, 0.2218, 0.5554], ["O", 0.4968, 0.8736, 0.0418], ["O", 0.092, 0.6059, 0.0728], ["Sc", 0.0911, 0.0792, 0.5092], ["O", 0.0273, 0.9029, 0.5949], ["O", 0.3478, 0.7826, 0.5021], ["O", 0.7196, 0.9642, 0.2354], ["O", 0.1528, 0.4388, 0.8213], ["Sc", 0.1316, 0.9447, 0.1852], ["O", 0.0366, 0.3919, 0.1466], ["O", 0.3492, 0.0704, 0.8351], ["O", 0.1105, 0.7261, 0.8591], ["Si", 0.9017, 0.4903, 0.4871], ["Sc", 0.524, 0.9563, 0.208], ["O", 0.1501, 0.1581, 0.1748], ["Si", 0.1332, 0.1666, 0.0232], ["O", 0.4594, 0.3156, 0.3187], ["Sc", 0.1067, 0.3125, 0.3108], ["O", 0.2929, 0.5946, 0.9631], ["O", 0.9681, 0.1772, 0.3939], ["Sc", 0.6206, 0.0238, 0.4971], ["O", 0.8092, 0.8529, 0.0316], ["O", 0.0032, 0.2214, 0.9634], ["Sc", 0.7122, 0.7471, 0.4335], ["O", 0.2213, 0.8159, 0.0623], ["O", 0.7138, 0.1707, 0.4124], ["O", 0.5292, 0.8074, 0.3426], ["O", 0.8348, 0.5346, 0.1455], ["O", 0.961, 0.7903, 0.229], ["O", 0.1292, 0.9402, 0.3749], ["Sc", 0.2263, 0.5814, 0.4729], ["O", 0.9357, 0.0012, 0.1682], ["O", 0.4816, 0.0548, 0.3718], ["O", 0.132, 0.0206, 0.9876], ["O", 0.68, 0.4908, 0.7557], ["O", 0.1533, 0.6555, 0.6399], ["Sc", 0.6428, 0.3411, 0.3735], ["Sc", 0.5361, 0.4969, 0.6336], ["Sc", 0.3573, 0.3167, 0.4987], ["Sc", 0.615, 0.2363, 0.0443], ["O", 0.3347, 0.8279, 0.7919], ["O", 0.2404, 0.0037, 0.6138], ["Sc", 0.5156, 0.8271, 0.7034], ["Si", 0.7041, 0.5999, 0.1772], ["O", 0.9702, 0.4678, 0.6203], ["Sc", 0.8409, 0.8942, 0.6525], ["O", 0.2673, 0.382, 0.1917], ["Sc", 0.352, 0.175, 0.2376], ["O", 0.3778, 0.6026, 0.3416], ["O", 0.5499, 0.6863, 0.8215], ["O", 0.6246, 0.6312, 0.0547], ["Sc", 0.003, 0.8055, 0.4245], ["Si", 0.3523, 0.0763, 0.6855], ["O", 0.1088, 0.665, 0.3629], ["Sc", 0.3424, 0.9227, 0.9537], ["O", 0.7581, 0.2766, 0.192], ["O", 0.3522, 0.5076, 0.5968], ["O", 0.7151, 0.3878, 0.9597], ["O", 0.3423, 0.2258, 0.6674], ["O", 0.3185, 0.9761, 0.226], ["O", 0.911, 0.4613, 0.8644], ["Sc", 0.1722, 0.8302, 0.6968], ["O", 0.2424, 0.2556, 0.9727], ["O", 0.4727, 0.0143, 0.6211], ["O", 0.8362, 0.886, 0.4438], ["Sc", 0.828, 0.1217, 0.2737], ["Sc", 0.9988, 0.5898, 0.2333], ["Sc", 0.9106, 0.0222, 0.9734], ["O", 0.8721, 0.9936, 0.8055], ["O", 0.4332, 0.4451, 0.8015], ["O", 0.868, 0.7274, 0.7197], ["Si", 0.1793, 0.6939, 0.9899], ["O", 0.8158, 0.2786, 0.7504], ["O", 0.6522, 0.8535, 0.5769], ["Sc", 0.1852, 0.4365, 0.0349]]}, "structure_after_r2scan": {"lattice_angstrom": [[10.867, 0.023, 0.068], [0.023, 10.778, 0.141], [0.068, 0.141, 10.822]], "sites_fractional": [["O", 0.7458, 0.0802, 0.6238], ["Sc", 0.8753, 0.3655, 0.0697], ["Sc", 0.0187, 0.3186, 0.7666], ["Sc", 0.7054, 0.0993, 0.8082], ["O", 0.4928, 0.1285, 0.1276], ["O", 0.5636, 0.211, 0.866], ["O", 0.7618, 0.1264, 0.9851], ["Sc", 0.5616, 0.5187, 0.9182], ["Sc", 0.9901, 0.6086, 0.7531], ["Si", 0.4548, 0.7027, 0.4171], ["O", 0.746, 0.7315, 0.2356], ["O", 0.7821, 0.3975, 0.4933], ["Sc", 0.6414, 0.8025, 0.9514], ["Sc", 0.3953, 0.2667, 0.8544], ["O", 0.2505, 0.1637, 0.4114], ["O", 0.5593, 0.6378, 0.5078], ["O", 0.0196, 0.1987, 0.6331], ["O", 0.4888, 0.3956, 0.0492], ["Sc", 0.2816, 0.5554, 0.7664], ["O", 0.9786, 0.4461, 0.3666], ["Sc", 0.32, 0.9631, 0.4163], ["Sc", 0.4312, 0.464, 0.2128], ["O", 0.2064, 0.4051, 0.4357], ["O", 0.6294, 0.9249, 0.8114], ["O", 0.863, 0.6341, 0.451], ["Si", 0.7771, 0.4049, 0.8198], ["O", 0.623, 0.5115, 0.2679], ["Si", 0.8334, 0.8667, 0.1804], ["O", 0.5416, 0.3433, 0.5344], ["Sc", 0.8444, 0.2219, 0.5542], ["O", 0.4979, 0.8783, 0.0389], ["O", 0.0887, 0.6028, 0.0775], ["Sc", 0.0899, 0.078, 0.5117], ["O", 0.0251, 0.9058, 0.597], ["O", 0.3537, 0.7826, 0.497], ["O", 0.7203, 0.9623, 0.236], ["O", 0.1506, 0.4405, 0.8207], ["Sc", 0.1303, 0.9435, 0.1876], ["O", 0.0372, 0.3829, 0.1455], ["O", 0.3489, 0.0709, 0.8385], ["O", 0.1015, 0.7311, 0.8647], ["Si", 0.9002, 0.491, 0.4865], ["Sc", 0.5241, 0.955, 0.2075], ["O", 0.1479, 0.1539, 0.1748], ["Si", 0.135, 0.1652, 0.0232], ["O", 0.46, 0.3137, 0.3192], ["Sc", 0.1069, 0.3112, 0.312], ["O", 0.2863, 0.5938, 0.9614], ["O", 0.9671, 0.1751, 0.3954], ["Sc", 0.615, 0.0304, 0.5014], ["O", 0.8108, 0.8553, 0.031], ["O", 0.0072, 0.2195, 0.9587], ["Sc", 0.7105, 0.7509, 0.4299], ["O", 0.219, 0.8106, 0.0664], ["O", 0.7136, 0.1713, 0.4121], ["O", 0.5342, 0.7982, 0.3317], ["O", 0.8369, 0.5329, 0.1451], ["O", 0.9626, 0.7939, 0.2317], ["O", 0.1287, 0.9405, 0.3768], ["Sc", 0.2263, 0.5823, 0.4746], ["O", 0.9353, 0.003, 0.1654], ["O", 0.4798, 0.0484, 0.3723], ["O", 0.1378, 0.0192, 0.9883], ["O", 0.6801, 0.4923, 0.752], ["O", 0.1567, 0.6601, 0.6441], ["Sc", 0.6422, 0.3412, 0.3731], ["Sc", 0.5363, 0.4903, 0.6308], ["Sc", 0.355, 0.3165, 0.4962], ["Sc", 0.618, 0.2371, 0.0453], ["O", 0.3312, 0.8295, 0.7952], ["O", 0.2394, 0.0039, 0.6182], ["Sc", 0.5147, 0.8305, 0.7063], ["Si", 0.7066, 0.5991, 0.1757], ["O", 0.9709, 0.4715, 0.6182], ["Sc", 0.8353, 0.8956, 0.6549], ["O", 0.2691, 0.3762, 0.1919], ["Sc", 0.3506, 0.1783, 0.2344], ["O", 0.378, 0.5995, 0.343], ["O", 0.5482, 0.69, 0.826], ["O", 0.6301, 0.6315, 0.0521], ["Sc", 0.0017, 0.8059, 0.4307], ["Si", 0.3487, 0.0771, 0.6888], ["O", 0.1065, 0.6652, 0.3669], ["Sc", 0.3383, 0.9213, 0.9583], ["O", 0.7597, 0.2741, 0.1891], ["O", 0.3523, 0.5045, 0.5962], ["O", 0.716, 0.3887, 0.9581], ["O", 0.3376, 0.2273, 0.6684], ["O", 0.3185, 0.9751, 0.2246], ["O", 0.9106, 0.4602, 0.8619], ["Sc", 0.1665, 0.834, 0.7054], ["O", 0.2454, 0.2557, 0.9753], ["O", 0.4718, 0.0188, 0.6281], ["O", 0.8366, 0.8869, 0.446], ["Sc", 0.8289, 0.1193, 0.2755], ["Sc", 0.9944, 0.5953, 0.2389], ["Sc", 0.9125, 0.0241, 0.9705], ["O", 0.8767, 0.9957, 0.8034], ["O", 0.4348, 0.4462, 0.8028], ["O", 0.8678, 0.7251, 0.7152], ["Si", 0.1739, 0.693, 0.992], ["O", 0.817, 0.2797, 0.7497], ["O", 0.6454, 0.8556, 0.5717], ["Sc", 0.1845, 0.4344, 0.0366]]}, "run_times": ["r²SCAN and HSE06 on the channel's crystal in our DFT code (4 atoms): 11 s on 16 vCPUs (Intel Xeon).", "melt and quench of the insulator on the channel with PET-MAD, 10 runs (294 atoms): 1,360 to 2,120 s each on 16 vCPUs (AMD EPYC).", "r²SCAN relaxation of the stack in our DFT code, 10 runs (384 atoms): 360 to 620 s each on 16 vCPUs (AMD EPYC).", "melt, quench and vibrations of the glass with PET-MAD, on its energy's gradient, 6 runs (104 atoms): 3,682 to 3,884 s each on 4 vCPUs (AMD EPYC).", "r²SCAN relaxation of the glass in our DFT code, 6 runs (104 atoms): 75 to 709 s each on 16 vCPUs (AMD EPYC, Intel Xeon).", "levels of the glass in our DFT code, once with HSE06 and twice with dielectric-dependent PBE0, 6 runs (104 atoms): 273 to 577 s each on 16 vCPUs (AMD EPYC, Intel Xeon)."]}